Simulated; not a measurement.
{"formula": "PbFeP2O7", "space_group": "P2_1/c", "property": "orbital make-up of the electronic states", "method": {"name": "r²SCAN+U (U = 2.5 eV on Fe), with Löwdin's projections of the states", "program": "our DFT code", "known_error": "In our tests on eleven compounds of Cr to Ni, VASP's U, which acts on other orbitals than our DFT code's, gave the d states 1 to 9 points more of the valence edge, in one made the lowest empty state another band's, and moved the d states' centre up by up to 0.4 eV and the anion's p down by up to 0.6 in the five where those were compared, while another choice of orbitals often changes a share by 10 to 60% of itself."}, "notes": ["Our DFT code projects the states on free atoms' orbitals, made orthogonal by Löwdin's method, and our own script averages over energy, so counts and shares are approximate.", "A shell's centre is the mean energy of the middle 80% of its filled states, over all its element's atoms, and its marks are the means around their 10% and 90% points. Its count includes its share of the bonds, so a formally empty shell has one too.", "Energies are from the valence-band top, and states are counted down to −12 eV, or −17 for Pb 6s. A shell may have gaps between its marks, so its centre is a mean and needn't be a level. Weight in a distant band can pull a mark far out, and the centre too.", "The U lowers the filled states of the shell that it acts on and raises the empty ones, so these figures depend on its size.", "The shares of the highest filled and the lowest empty state are means over any states that are degenerate with them. Those within 0.3 eV can differ, since a flatter band nearby can outweigh that state.", "The rest of the states lies in shells that aren't named, such as most elements' outer s, or in no orbital, as between the atoms. Most metals' empty p shells aren't projected on, so their neighbours' counts and shares take in part of that weight.", "These states are calculated without spin–orbit coupling, which would split Pb 6p.", "The remaining notes are on the crystal's structure and ground state.", "In our tests on oxides, the gap in r²SCAN with a U missed measured ones by 0.5 eV on average, and was about as often too wide as too narrow.", "With spin–orbit coupling a gap in r²SCAN+U is usually too narrow, so it needn't be nearer the real one than the gap without.", "r²SCAN+U can choose the wrong magnetic order, or give one to a crystal that really has none."], "caution": "Some of these results are doubtful; see the notes after them.", "structure": {"cell": {"a": 5.405, "b": 8.323, "c": 13.858, "beta": 112.07}, "sites": [["Pb", "4e", 0.0654, 0.1745, 0.2788], ["Fe", "4e", 0.4272, 0.1488, 0.6059], ["P", "4e", 0.2013, 0.6997, 0.0176], ["P", "4e", 0.413, 0.5384, 0.6629], ["O", "4e", 0.0688, 0.1708, 0.4747], ["O", "4e", 0.2015, 0.6855, 0.908], ["O", "4e", 0.2809, 0.6157, 0.5489], ["O", "4e", 0.2875, 0.0637, 0.7997], ["O", "4e", 0.2908, 0.621, 0.7331], ["O", "4e", 0.3335, 0.1376, 0.1509], ["O", "4e", 0.4203, 0.5968, 0.0963]], "relaxed_in": "r²SCAN+U (U = 2.5 eV on Fe)", "starting_structure": "a calculated one from the Materials Project"}, "values": {"filled_shells": {"Pb 6s": {"electrons_per_atom": 1.9, "centre_eV": -6.15, "lower_mark_eV": -9.2, "upper_mark_eV": -1.9}, "Pb 6p": {"electrons_per_atom": 0.8, "centre_eV": -5.13, "lower_mark_eV": -8.0, "upper_mark_eV": -2.6}, "Fe 3d": {"electrons_per_atom": 6.2, "centre_eV": -3.24, "lower_mark_eV": -6.1, "upper_mark_eV": -0.3}, "P 3p": {"electrons_per_atom": 1.1, "centre_eV": -6.88, "lower_mark_eV": -10.2, "upper_mark_eV": -3.9}, "O 2p": {"electrons_per_atom": 5.0, "centre_eV": -4.53, "lower_mark_eV": -8.2, "upper_mark_eV": -2.2}}, "shares_within_0.3_eV_of_the_valence_band_top_percent": {"Fe 3d": 90, "O 2p": 7, "the rest": 2}, "shares_within_0.3_eV_of_the_conduction_band_bottom_percent": {"Fe 3d": 90, "O 2p": 3, "Pb 6p": 3, "P 3p": 1, "the rest": 3}, "shares_of_the_highest_filled_state_percent": {"Fe 3d": 89, "O 2p": 8, "the rest": 3}, "shares_of_the_lowest_empty_state_percent": {"Fe 3d": 72, "Pb 6p": 16, "O 2p": 4, "P 3p": 1, "the rest": 7}}, "ground_state": {"method": "r²SCAN+U", "program": "our DFT code", "energy_above_hull_meV_per_atom": 0, "magnetic_order": "antiferromagnetic"}, "notes_on_the_results": {"notes": ["What a shell has below the lowest energy that is counted, as in the 2s bands of N, O and F, is left out, so its count can be short. That limit may run through a band here, so the marks and centres of P 3p may depend on it.", "The remaining notes are on the crystal's structure and ground state.", "The electrons with a U may settle in several states, and this is the lowest that a search found in this cell.", "The ground state's band edges weren't searched for again with spin–orbit coupling, so its gap with that may be too wide."]}, "run_times": {"this_property": ["Our DFT code, r²SCAN+U single point with density of states (44 atoms, 45 k-points, 350-point k-mesh for the density of states, spin-polarised): 15 min on 16 vCPUs (AMD EPYC)."]}}